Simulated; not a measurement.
{"fragment": "H2O2", "formula": "H2O2", "covered_by": "(MeCp)*, 3 in the cell, or 1.9 a nm²", "abbreviations": {"MeCp": "methylcyclopentadienyl, C6H7"}, "face": "Ir(111)", "about": "Part of a network of reactions for the thermal atomic layer deposition of Ir on itself. The slab was cut from the crystal at rev-vdW-DF2's lattice (a = 3.859 Å), and is 11.1 Å thick, with its lowest 67% of atoms held. In rev-vdW-DF2's tests of this slab with Cl, CO and an adatom, a finer k-mesh than the energies' moved an energy of adsorption by up to 0.02 eV (1.0%), a wider cell (where the site was the same) by 0.05 eV (2.3%), and more held layers by 0.06 eV (2.9%), where the percentages are of those energies' mean size.", "method": "Plane-wave PAW DFT in our DFT code. rev-vdW-DF2 made the structures and vibrations, from starts that learned potentials proposed, and r²SCAN+rVV10, optB88-vdW and RPBE are single points on those structures. optB88-vdW is close kin to rev-vdW-DF2, so their agreement shows little. RPBE has no dispersion, so it binds large fragments too weakly, to the slab and to each other. A star marks what is adsorbed. Energies are electronic, with no zero-point energy unless they say so. PET-MAD ran with D3 dispersion. The slab is Ir150, with its lowest 100 atoms held, in a cell of 1.61 nm² by 27.5 Å, with a dipole correction. Its k-mesh is 2×2 shifted for structures and 3×3 shifted for energies, which are extrapolated from a Gaussian smearing of 0.2 eV. Each energy had a search for lower electronic states. rev-vdW-DF2's also tested for a magnet, and the other methods have spin only where it found one. In a bond or a structure the slab's atoms are marked (s) and the layer's (l), and z is from the slab's highest atom under the layer alone. Atoms count as bonded within 1.22 times the sum of their covalent radii plus 0.1 Å, and hollows of different stacking aren't told apart. Wavenumbers are with the slab held still, so by the reduced mass the stretch of a bond to one of its atoms is too low, by up to about half where that atom is much the lighter. The layer is held still too, so the stretch of a heavy atom's bond to one of its light atoms can be several times too low. The layer's copies are spectators, and whatever the equation names is added to them. Every structure has that same count, which stay whole on the slab but are arranged anew, and its energy is taken against the layer alone, as its own search arranged it, which needn't be the lowest way. What is added can squeeze the spectators into the rest of a small cell, which can cost more than on a wide face at this coverage. Only a metal atom that is added, bare or in a complex, may bond to spectators, and not if one of its ligands is their like. Any other bond to one counts as another species, and so as another step. Whether such a layer would form, or last at a process's temperature, isn't tested here.", "the_layer_alone_in_rev-vdW-DF2": {"copies_by_their_bonds": {"C to 1 Ir (×5)": 3}}, "known_errors": ["Against 9 binding energies of H, O and small molecules on Ru, Rh and Ir, derived from measurements, the mean absolute error was 0.33 eV (29% of the mean size) in rev-vdW-DF2, 0.49 (43%) in r²SCAN+rVV10, 0.33 (29%) in optB88-vdW and 0.29 (25%) in RPBE. In rev-vdW-DF2, all of them were too strong. RPBE's error is mostly that of NH₃ and two alkanes, which it binds too weakly or not at all. In rev-vdW-DF2, 7 differences between them of over 0.2 eV (0.61 on average) were 25% off, and 100% had the right sign. So rev-vdW-DF2 missed our pass mark (0.2 eV and 25%, with differences under 50% off and 85% right in sign). Trends between faces are barely tested. No measured case had a halogen, a precursor or a large ligand, or was on Mo or a compound.", "That check is of clean faces. Among spectators only two values were checked, water's binding among O on Ru and CO's barrier to burning among O on Rh (with 0.44 of a layer, against the measured 0.5), and the mean absolute error was 0.18 eV (20% of the mean size) in rev-vdW-DF2, 0.33 (37%) in r²SCAN+rVV10, 0.18 (21%) in optB88-vdW and 0.27 (30%) in RPBE. These are too few for a pass.", "A lower arrangement may exist. A fragment that is no step's reactant has seldom had such a start.", "Of 161 random states and tops on covered faces, a search twice as long from another seed found one lower by over 0.1 eV for 29 (18%), by 1.12 eV at most, and only a higher one for 25. It found one for 1 of the 2 that had none.", "In 14 random cases with no spin in the narrower cells, VASP's r²SCAN+rVV10 gave the saddles' heights over their two ends within 0.008 eV of this program's on average (1.0% of their mean size), and 0.04 eV at worst."], "search": "The learned potential PET-MAD relaxed 69 starts, and then 32 changes to the lowest. Another learned potential relaxed the lowest again. DFT relaxed 4 of the proposed structures.", "reaction": "H2O2(g) → H2O2*", "its_energy_eV": {"covered": {"rev-vdW-DF2": -0.7, "r²SCAN+rVV10": -0.84, "optB88-vdW": -0.73, "RPBE": 0.01, "range": "0.85 eV, 149% of their mean size (0.14 eV without RPBE)", "signs": "too near zero to tell"}, "clean": {"rev-vdW-DF2": -0.66, "r²SCAN+rVV10": -0.84, "optB88-vdW": -0.66, "RPBE": -0.08}}, "rise_from_the_clean_face_eV": {"rev-vdW-DF2": -0.04, "r²SCAN+rVV10": 0.0, "optB88-vdW": -0.06, "RPBE": 0.09, "range": "0.15 eV, of values near zero (0.06 eV without RPBE)", "signs": "differ, but only by RPBE's"}, "in_rev-vdW-DF2": {"bonded": "O to 1 Ir", "bonded_on_the_clean_face": "O to 1 Ir", "bonds_to_the_slab_Å": {"O1–Ir(s)": [2.34]}, "own_bonds_Å": {"O1–H2": 0.99, "O1–O3": 1.49, "O3–H4": 1.01}, "bader_charge_e": -0.08, "bader_charges_e": {"O1": -0.58, "H2": 0.55, "O3": -0.56, "H4": 0.51}, "work_function_eV": {"the_layer_alone": 4.01, "with_it": 4.14}, "wavenumbers_cm-1": "74 84 138 141 246 390 582 700 1219 1365 3032 3312", "to_the_nearest_spectators_Å": ["O1–H(l) 2.48", "O3–H(l) 2.74", "H4–H(l) 2.89"], "structure_Å": "O1 0.00 0.00 2.15; H2 -0.98 0.16 2.08; O3 0.06 -1.34 2.79; H4 0.12 -1.91 1.96; Ir(s) 0.21 -0.04 -0.18; H(l) 2.17 1.19 2.38; H(l) -2.46 -2.33 2.41; H(l) 1.81 -4.19 2.49"}, "notes": ["Some of the clean face's values are from a cell of another width."], "run_times": ["a search for a fragment's layers with the learned potential PET-MAD (241 atoms): 2,875 s on 16 vCPUs (AMD EPYC).", "anneals by molecular dynamics, and relaxations with a learned potential, and not DFT (189 atoms): 151 s on one shared H100.", "relaxations with a learned potential, and not DFT, 2 runs (189 to 193 atoms): 1 to 2 s each on one shared H100.", "rev-vdW-DF2 relaxation of a slab in our DFT code, 8 runs (189 to 193 atoms): 233 to 504 s each on 16 vCPUs (AMD EPYC, Intel Xeon).", "a run of our DFT code that needed more memory, 3 runs (189 to 193 atoms): 239 to 425 s each on 16 vCPUs (AMD EPYC).", "rev-vdW-DF2 single point on a slab in our DFT code, with a search for lower electronic states, 3 runs (189 to 193 atoms): 839 to 1,025 s each on 32 vCPUs (AMD EPYC, Intel Xeon).", "a search for a fragment's poses with the learned potential PET-MAD (154 atoms): 381 s on 16 vCPUs (AMD EPYC).", "a search for a fragment's poses among spectators with the learned potential PET-MAD (193 atoms): 987 s on 16 vCPUs (Intel Xeon).", "r²SCAN+rVV10 single point on a slab in our DFT code, with a search for lower electronic states, 2 runs (189 to 193 atoms): 756 to 792 s each on 16 vCPUs (AMD EPYC).", "optB88-vdW single point on a slab in our DFT code, with a search for lower electronic states, 2 runs (189 to 193 atoms): 238 to 307 s each on 16 vCPUs (AMD EPYC).", "RPBE single point on a slab in our DFT code, with a search for lower electronic states, 2 runs (189 to 193 atoms): 248 to 256 s each on 16 vCPUs (AMD EPYC).", "rev-vdW-DF2 single point on a slab in our DFT code, with a search for lower electronic states (189 atoms): 169 s on 16 vCPUs (AMD EPYC).", "rev-vdW-DF2 force constants of an adsorbate by finite differences in our DFT code (193 atoms): 1,625 s on 16 vCPUs (AMD EPYC)."]}